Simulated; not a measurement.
{"formula": "Cu2ZnSnSeS3", "space_group": "P1", "property": "a calculation that gave no result", "of": {"calculation": "a switching path"}, "method": {"name": "a switching path, for the crystal as relaxed in r²SCAN", "program": "The DFT code for the ground state"}, "notes": ["The remaining notes are on the crystal's structure and ground state.", "r²SCAN puts Cu's and Ag's filled d levels too high, so such a compound's gap is typically 0.6 to 1.1 eV too narrow, and can close."], "structure": {"cell": {"a": 5.484, "b": 5.479, "c": 6.722, "alpha": 114.16, "beta": 114.22, "gamma": 89.84}, "sites": [["Cu", "1a", 0, 0, 0], ["Cu", "1a", 0.2061, 0.736, 0.4715], ["Zn", "1a", 0.4732, 0.5179, 0.9916], ["Sn", "1a", 0.7311, 0.2601, 0.4845], ["Se", "1a", 0.5979, 0.1151, 0.7468], ["S", "1a", 0.1143, 0.6496, 0.7428], ["S", "1a", 0.3364, 0.3847, 0.2277], ["S", "1a", 0.8604, 0.8702, 0.2272]], "relaxed_in": "r²SCAN", "starting_structure": "a calculated one from the Materials Project"}, "ground_state": {"method": "r²SCAN", "program": "dft", "energy_above_hull_meV_per_atom": 13, "magnetic_order": "none"}, "notes_on_the_results": {"notes": ["The polarisation would be the change from a reference, a non-polar structure halfway to the reversed crystal, and each one that DFT was given couldn't be relaxed, or changed too far as it relaxed. The search found only far references, which take a large shear, or a shift of over 1.2 Å for some atom or 0.56 Å as a root mean square. A real crystal may well not switch by so long a route. Of four far references that were found, DFT was given only the nearest two."]}, "run_times": {"this_calculation": ["The learned potential PET-OMat, screening of polarisation-switching paths (8 atoms, 4 paths): 24 s on 4 vCPUs (AMD EPYC).", "r²SCAN relaxation, 5 runs (8 atoms): from 13 s (280 k-points, 7 steps) to 50 s (616 k-points, 4 steps) on 16 vCPUs, summing to 2.5 min.", "r²SCAN single point, 2 runs (8 atoms): 10 s (616 k-points) and 12 s (630 k-points) on 16 vCPUs (AMD EPYC).", "Together these used 47 vCPU-minutes."]}}